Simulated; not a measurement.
{"compound": "Ga2(C8H5F3NO)2(OtBu)4", "formula": "C32H46F6Ga2N2O6", "g_per_mol": 808.2, "ligands_with_charges_guessed_from_their_bond_lengths": {"C8H5F3NO": "[O-]C(=Cc1ccccn1)C(F)(F)F, bound by 1 N and 1 O in the start", "OtBu": "CC(C)(C)[O-], bound 2 by 1 O, 2 by 1 O to 2 metal atoms in the start"}, "crystal": "This packing is hypothetical. The start is the measured structure of Al2(C8H5F3NO)2(OtBu)4 (at 293 K, Czympiel et al., 2015, doi:10.1021/ic502549m; COD 4341945), with its Al replaced by Ga. A real crystal of the compound, if there is one, may pack or join in another way, which would probably make it less volatile. As it's used here, it's in P2_1/c and is made of molecules, with 4 C32H46F6Ga2N2O6 in a primitive cell.", "method": "Plane-wave PAW DFT in VASP 6.6.1, at 520 eV, without spin–orbit coupling. rev-vdW-DF2 relaxed the crystal, with its cell and in its starting symmetry unless a mode at Γ proved clearly unstable, and the free molecule. r²SCAN-D4, r²SCAN+rVV10 and, in all but the dearest crystals, PBE0-D4 are single points on those structures. The compound is taken to stay this crystal and to evaporate whole: melting, other crystal forms, the loss of a ligand and decomposition weren't calculated, so a value doesn't show that it can be sublimed. Each molecule is in a cube that keeps it over 9 Å from its images, with a dipole correction. The crystal's k-mesh is 2×1×1 for its energies, in a primitive cell of 10.6×16.9×20.2 Å, and repeats over at least 10.5 Å for its relaxation. PBE0's exact exchange is cut off at 7 Å in both phases. No larger or smaller molecule was tried in the vapour. Its vibrations weren't calculated, so it has no vapour pressure, and the crystal's stability is untested.", "known_errors": ["In a check against measurements, rev-vdW-DF2 met our marks for enthalpies and temperatures, but missed our mark for changes between like compounds. They're mostly halides, carbonyls, cyclopentadienyls and β-diketonates, with no amide or alkoxide. Some vibrations, single points and gases' shapes were redone after its first scores.", "On 69 measured crystals the enthalpy's mean error was 13% in rev-vdW-DF2, 13% in r²SCAN-D4, 19% in r²SCAN+rVV10 and 11% in PBE0-D4, with biases of +8%, +3%, +17% and +3%. Part of that is the measurements', as two of one compound differ by 13% on average, in the 39 that have several. In rev-vdW-DF2 the change between 92 like pairs was off by 14 kJ/mol (81% of its mean size), with the right sign in 40 of the 53 changes of 10 kJ/mol or more.", "On 29, the kelvins at which a measured pressure is reached were off by 8%, 12%, 8% and 12%, in that order of methods, and the pressures by a mean 1.0, 1.6, 1.0 and 1.7 powers of ten. For the 16 metal-organics, hypothetical packings included, log10 of the calculated pressure over the measured one averaged +1.2, +1.9, +0.1 and +2.4, and 9 M(acac)3's entropies of sublimation were 12 to 20% too high, which r²SCAN+rVV10's high enthalpies offset.", "Hypothetical packings were off by 24% in 25 enthalpies and 15% in 6 temperatures, in rev-vdW-DF2. The worst temperature, ZrBr4's, was off by -44%.", "A second DFT program, our DFT code, repeated 44 early crystals' static energies on the same structures. It differed by a mean 1.5% in r²SCAN+rVV10, but was always lower in rev-vdW-DF2: by 4 to 7% for compounds with carbon, and by up to 18% for halides.", "In small crystals, 680 eV (six tested) or finer grids (five) moved the static energies by 0.6% at most. Another 3 Å on the least vacuum and the mesh's least repeat (eleven) moved them by up to 0.3%, or 2% in SbI3. A larger cell for the vibrations moved six crystals' entropies by up to 1.6%, and their lowest optical modes by up to 7%, but in 39 whose first cell had forces of over 0.04 eV/Å it moved the entropy by up to 6%, and in 17 of those a low mode by 10 to 58%. ", "For a random 30 early molecules of over 35 atoms, a longer search of the gas's shapes, from another seed, gained at most 0.6 kJ/mol (0.3% of the static energy). "], "spin": {"net_unpaired_electrons": "0", "about": "No other spin of the crystal's own molecule was calculated."}, "sublimation": [{"change": "Ga2(C8H5F3NO)2(OtBu)4, crystal → Ga2(C8H5F3NO)2(OtBu)4, gas", "static_energy_kJ_per_mol": {"rev-vdW-DF2": 166.6, "r²SCAN-D4": 150.7, "r²SCAN+rVV10": 177.9, "PBE0-D4": 142.4, "range": "35.5 kJ/mol, 22% of their mean size"}, "enthalpy_at_298_K_kJ_per_mol_guessed_as_2RT_less": {"rev-vdW-DF2": 161.6, "r²SCAN-D4": 145.7, "r²SCAN+rVV10": 172.9, "PBE0-D4": 137.4, "range": "35.5 kJ/mol, 23% of their mean size"}}], "parts_of_the_first_static_energy_kJ_per_mol": {"parting_the_rigid_molecules_in_rev-vdW-DF2": 174.9, "their_relaxing_in_the_gas_in_rev-vdW-DF2": -8.3, "the_D4_term_of_r²SCAN-D4": 105.6, "the_D4_term_of_PBE0-D4": 157.8}, "in_rev-vdW-DF2": {"mean_bonds_Å": {"relaxed_crystal": {"Ga–O": 1.929, "Ga–N": 2.121}, "gas": {"Ga–O": 1.931, "Ga–N": 2.109}}, "crystal": {"density_g_per_cm3": 1.478, "short_contacts_between_molecules_Å": {"H···H": 2.14, "C···H": 2.73, "C···C": 3.38}, "space_group": "P2_1/c", "hall_symbol": "-P 2ybc", "cell_Å_and_degrees": [10.631, 20.17, 19.902, 90.0, 121.646, 90.0], "fractional_sites": "Ga 0.9582 0.6456 0.3372; Ga 0.8100 0.7711 0.3501; F 0.6918 0.9663 0.1962; F 0.5104 0.9909 0.2143; F 0.7404 0.9942 0.3141; F 0.6437 0.9387 0.4872; F 0.4945 0.8656 0.3993; F 0.6344 0.8367 0.5232; O 0.8250 0.5893 0.2635; O 0.1537 0.6469 0.4119; O 0.7688 0.8591 0.2995; O 0.7238 0.7954 0.4136; O 0.8681 0.6789 0.3931; O 0.8997 0.7330 0.2915; N 0.5917 0.7418 0.2666; N 0.0098 0.8186 0.4363; C 0.2992 0.6972 0.1846; C 0.2600 0.8996 0.5170; C 0.4160 0.6525 0.2101; C 0.2647 0.8410 0.4808; C 0.3310 0.7641 0.1987; C 0.1311 0.9153 0.5149; C 0.5046 0.8570 0.2399; C 0.8769 0.8905 0.4782; C 0.5594 0.6767 0.2515; C 0.1376 0.8025 0.4413; C 0.4785 0.7867 0.2375; C 0.0055 0.8740 0.4751; C 0.6380 0.8862 0.2650; C 0.7532 0.8522 0.4503; C 0.6437 0.9591 0.2475; C 0.6321 0.8739 0.4646; C 0.9310 0.5173 0.2058; C 0.8431 0.4709 0.2917; C 0.6614 0.5192 0.1594; C 0.2683 0.5370 0.4396; C 0.3121 0.6216 0.3605; C 0.4098 0.6407 0.5044; C 0.9414 0.5787 0.4717; C 0.7264 0.6445 0.4518; C 0.9864 0.6900 0.5350; C 0.9837 0.8210 0.2406; C 0.7308 0.7700 0.1553; C 0.9569 0.7039 0.1928; C 0.8187 0.5246 0.2315; C 0.2834 0.6109 0.4274; C 0.8799 0.6486 0.4631; C 0.8919 0.7575 0.2199; H 0.1848 0.6798 0.1532; H 0.3564 0.9320 0.5473; H 0.3973 0.5995 0.1993; H 0.3644 0.8252 0.4825; H 0.2433 0.8009 0.1786; H 0.1251 0.9593 0.5451; H 0.4068 0.8884 0.2135; H 0.8827 0.9364 0.5086; H 0.6530 0.6430 0.2734; H 0.1373 0.7565 0.4124; H 0.9241 0.4675 0.1812; H 0.0447 0.5241 0.2560; H 0.9097 0.5539 0.1599; H 0.7663 0.4787 0.3124; H 0.9571 0.4723 0.3432; H 0.8231 0.4213 0.2648; H 0.6395 0.5612 0.1194; H 0.5804 0.5202 0.1780; H 0.6469 0.4727 0.1271; H 0.1734 0.5151 0.3864; H 0.2532 0.5297 0.4898; H 0.3680 0.5096 0.4518; H 0.2204 0.6019 0.3043; H 0.3244 0.6750 0.3531; H 0.4139 0.5962 0.3729; H 0.4243 0.6936 0.4964; H 0.5148 0.6149 0.5236; H 0.3853 0.6363 0.5516; H 0.8687 0.5489 0.4187; H 0.9473 0.5540 0.5226; H 0.0534 0.5800 0.4816; H 0.6752 0.6937 0.4421; H 0.7352 0.6223 0.5048; H 0.6541 0.6125 0.4010; H 0.0933 0.6942 0.5389; H 0.0042 0.6659 0.5890; H 0.9421 0.7401 0.5313; H 0.9727 0.8420 0.1867; H 0.1016 0.8106 0.2829; H 0.9449 0.8583 0.2659; H 0.7244 0.7828 0.0998; H 0.6828 0.8111 0.1708; H 0.6644 0.7250 0.1450; H 0.8912 0.6582 0.1780; H 0.0725 0.6935 0.2392; H 0.9552 0.7206 0.1397"}, "gas": {"Ga2(C8H5F3NO)2(OtBu)4": {"search": "The learned potential OrbMol-v2 relaxed 40 shaken starts, with any groups turned, and no other isomer tried. DFT relaxed the shape that it has in the crystal's start, and the potential's lowest. The second ended lower, by 0.8 kJ/mol.", "ligand_atoms_at_bonding_distance": "Ga has 4 O; Ga has 2 N and 4 O", "dipole_D": 6.19, "structure_Å": "Ga 1.549 0.594 -1.904; Ga -0.337 -0.171 0.395; F -0.284 1.279 4.889; F -2.471 1.149 5.045; F -1.277 -0.674 4.767; F -3.737 -3.508 2.631; F -4.293 -1.465 2.046; F -4.107 -3.030 0.518; O 0.868 1.602 -3.253; O 3.132 -0.291 -1.832; O -0.390 0.305 2.299; O -1.950 -1.284 0.521; O 0.085 -0.596 -1.525; O 1.214 1.057 -0.068; N -1.750 1.343 -0.023; N 0.827 -1.781 1.092; C -3.921 2.921 -0.798; C 2.518 -3.607 2.355; C -2.938 2.560 -1.725; C 3.022 -2.713 1.405; C -3.781 2.511 0.515; C 1.162 -3.599 2.626; C -2.531 1.398 2.305; C -1.117 -2.817 2.175; C -1.882 1.772 -1.294; C 2.146 -1.816 0.813; C -2.674 1.728 0.913; C 0.300 -2.697 1.963; C -1.456 0.783 2.879; C -2.090 -2.184 1.455; C -1.387 0.636 4.396; C -3.553 -2.552 1.675; C 0.473 3.990 -3.012; C 2.628 3.158 -4.001; C 0.473 2.823 -5.234; C 3.822 -0.577 -4.182; C 5.237 0.693 -2.530; C 4.914 -1.779 -2.270; C -0.313 -3.005 -1.720; C 0.334 -1.632 -3.700; C -1.937 -1.328 -2.686; C 2.544 1.377 1.962; C 0.875 3.116 1.195; C 2.984 2.713 -0.097; C 1.129 2.885 -3.849; C 4.254 -0.469 -2.716; C -0.468 -1.644 -2.402; C 1.898 2.065 0.758; H -4.781 3.522 -1.100; H 3.179 -4.310 2.867; H -2.992 2.868 -2.770; H 4.077 -2.695 1.131; H -4.516 2.789 1.271; H 0.727 -4.300 3.340; H -3.336 1.727 2.960; H -1.431 -3.543 2.923; H -1.103 1.458 -1.992; H 2.510 -1.098 0.077; H 0.636 4.979 -3.470; H 0.887 4.013 -1.993; H -0.611 3.821 -2.935; H 3.102 2.391 -4.630; H 3.130 3.170 -3.023; H 2.795 4.138 -4.476; H 0.937 2.029 -5.838; H 0.580 3.781 -5.767; H -0.600 2.597 -5.131; H 3.255 -1.502 -4.357; H 4.703 -0.590 -4.844; H 3.188 0.274 -4.469; H 4.787 1.645 -2.845; H 5.526 0.775 -1.471; H 6.151 0.534 -3.125; H 5.245 -1.698 -1.223; H 5.789 -2.015 -2.895; H 4.194 -2.609 -2.344; H -0.654 -3.798 -2.404; H -0.911 -3.070 -0.802; H 0.744 -3.192 -1.474; H 0.304 -0.638 -4.174; H -0.083 -2.367 -4.405; H 1.380 -1.908 -3.500; H -2.374 -2.128 -3.304; H -2.027 -0.382 -3.242; H -2.514 -1.259 -1.753; H 3.317 0.668 1.629; H 1.797 0.844 2.564; H 3.027 2.133 2.602; H 1.383 3.926 1.743; H 0.114 2.684 1.856; H 0.373 3.553 0.317; H 3.545 3.448 0.500; H 2.546 3.246 -0.954; H 3.691 1.954 -0.464"}}}, "run_times": ["r²SCAN single point on a molecule, to choose its spin, in VASP (94 atoms): 125 s on 32 vCPUs (Intel Xeon).", "rev-vdW-DF2 relaxation of a crystal and its cell in VASP, 2 runs (376 atoms): 2,004 to 11,014 s each on 32 vCPUs (AMD EPYC, Intel Xeon).", "single points on a crystal, up to r²SCAN+rVV10, in VASP (376 atoms): 2,673 s on 32 vCPUs (AMD EPYC).", "single points on a crystal, up to PBE0, in VASP (376 atoms): 18,843 s on 32 vCPUs (Intel Xeon).", "rev-vdW-DF2 single point on a molecule in its crystal's shape, in VASP (94 atoms): 347 s on 32 vCPUs (AMD EPYC).", "a search of a molecule's shapes, with the learned potential OrbMol-v2 (94 atoms): 406 s on 8 vCPUs (Intel Xeon).", "rev-vdW-DF2 relaxation of a molecule in VASP, 2 runs (94 atoms): 2,382 to 2,444 s each on 32 vCPUs (AMD EPYC).", "single points on a molecule, up to r²SCAN+rVV10, in VASP (94 atoms): 821 s on 32 vCPUs (AMD EPYC).", "single points on a molecule, up to PBE0, in VASP (94 atoms): 6,776 s on 32 vCPUs (AMD EPYC)."]}